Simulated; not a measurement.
{"formula": "Ti3AlB4", "space_group": "Pmmm", "property": "Bader charges", "method": {"name": "r²SCAN, with Bader's analysis of the density", "program": "our DFT code", "known_error": "In our tests on over 100 crystals, our DFT code's and VASP's mean charges of an element differed by 0.01 e in the median, and by about 0.3 e at most, in perchlorates, where our DFT code's match a calculation with all the electrons."}, "notes": ["Sites are numbered by element in the order of the structure's list, and are given only where an element's atoms differ by 0.05 e or more.", "A Bader charge is not an oxidation state: in a salt it's usually smaller, and in an alloy it also counts how the atoms share the space.", "Our own script averages the atoms' charges, and gives any maximum of the density on a bond between two like atoms of a non-metal or metalloid to those atoms.", "Electrons between the atoms, as in an electride, count as an atom's unless the density has a maximum there."], "values": {"mean_charges_e": {"Ti": 1.38, "Al": 0.32, "B": -1.12}, "charges_of_unlike_sites_e": {"Ti1": 1.54, "Ti2": 1.3, "B1": -1.43, "B2": -0.8}, "mean_basin_volumes_Å3": {"Ti": 9.3, "Al": 13.6, "B": 10.2}}, "structure": {"cell": {"a": 3.03, "b": 3.289, "c": 8.229}, "sites": [["Ti", "1a", 0, 0, 0], ["Ti", "2s", 0.5, 0, 0.3046], ["Al", "1g", 0, 0.5, 0.5], ["B", "2r", 0, 0.5, 0.2152], ["B", "2t", 0.5, 0.5, 0.1079]], "relaxed_in": "r²SCAN", "starting_structure": "a calculated one, made by putting other elements into a structure from the Materials Project or the Crystallography Open Database and relaxing it with the learned potential PET-OMat"}, "ground_state": {"method": "r²SCAN", "program": "our DFT code", "energy_above_hull_meV_per_atom": 38, "magnetic_order": "none"}, "run_times": {"this_property": ["Our DFT code, r²SCAN single point with Bader charges (8 atoms, 1,056 k-points): 20 s on 4 vCPUs (AMD EPYC)."]}}